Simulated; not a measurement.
{"formula": "RbSmS2", "space_group": "R-3m", "property": "band gap under pressure", "method": {"name": "r²SCAN+rVV10, from cells of slightly less and more volume with the shape and atoms relaxed, at 0 K", "program": "our DFT code", "known_error": "In our tests of r²SCAN on nine mostly stiff crystals without moments, the gap's dE/d ln V was on average 1.0 eV from the measured one and its dE/dP 7 meV per GPa, though a soft crystal's error per GPa can be many times that; none of those tests used our PAW files with 4f in the core."}, "notes": ["With 4f held in the core, the band edges are those of the other electrons, and the real crystal may have a 4f level between them.", "The remaining notes are on the crystal's structure and ground state.", "Sm is calculated as trivalent, with its 4f electrons held in the core, so their moment and levels are left out. Its PAW file is pslibrary's, regenerated with an added f projector that was set by agreement with VASP.", "Sm's empty 4f level may really lie below the conduction band, and narrow the gap.", "The gap in r²SCAN+rVV10 is usually too narrow, unless a real 4f level lies inside it."], "values": {"gap_slope_with_pressure_meV_per_GPa": -43.2, "gap_slope_with_log_volume_eV": 2.01, "least_direct_gap_slope_with_log_volume_eV": 2.3, "hydrostatic_bulk_modulus_GPa": 46.6}, "structure": {"cell": {"a": 4.132, "c": 22.868}, "sites": [["Rb", "3a", 0, 0, 0], ["Sm", "3b", 0, 0, 0.5], ["S", "6c", 0, 0, 0.2326]], "relaxed_in": "r²SCAN+rVV10", "starting_structure": "a measured one from the Crystallography Open Database"}, "ground_state": {"method": "r²SCAN+rVV10", "program": "our DFT code", "energy_above_hull_meV_per_atom": 0, "band_gap_eV": 2.54, "magnetic_order_without_4f_moments": "none"}, "notes_on_the_results": {"notes": ["With 2% less and more volume (steps of 0.02 in ln V), and the shape and atoms relaxed, the pressure changes by +0.97 and −0.89 GPa, which is a bulk modulus of 46.6 GPa. Each 1% of volume changes a by 0.31% and c by 0.38%.", "The r²SCAN+rVV10 gap changes by −42 meV when squeezed and by +39 meV when stretched, so dE/d ln V is 2.01 eV and dE/dP is −43.2 meV per GPa.", "The least direct gap changes by −48 meV when squeezed and by +44 meV when stretched, so its dE/d ln V is 2.30 eV and its dE/dP is −49.4 meV per GPa."]}, "run_times": {"this_property": ["Our DFT code, r²SCAN+rVV10 relaxation in a fixed cell, 5 runs (4 atoms, 392 k-points): from 8 s (1 step) to 14 s (3 steps) on 4 vCPUs (AMD EPYC), summing to 54 s.", "Our DFT code, r²SCAN+rVV10 single point with band energies, 3 runs (4 atoms, 100 k-points, bands at 39 k-points): 5 to 6 s each on 4 vCPUs (AMD EPYC), summing to 17 s.", "Together these used 4.7 vCPU-minutes."]}}